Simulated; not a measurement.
{"title": "A matched pair for the selective deposition of HfO₂: Hf(OtBu)₄, with no inhibitor, on Cu(111) and on fluorinated Al₂O₃", "precursor": "Hf(OtBu)₄ [tetrakis(tert-butoxo)hafnium]", "series": ["Selective deposition: each precursor, with no inhibitor, on two surfaces. The first is bare Cu(111), and the second is amorphous Al₂O₃ with 7.2 F per nm²", "Selective deposition: Hf(OtBu)₄ [tetrakis(tert-butoxo)hafnium], with no inhibitor, on two surfaces. The first is bare Cu(111), and the second is each member in turn"], "method": "Plane-wave PAW DFT, on periodic slabs. Learned potentials quenched any glass and proposed the poses and paths, and r²SCAN+rVV10 refined the lowest, so it gives the structures, bond lengths and charges. The other functionals' energies are single points on those structures, with hybrids only where the slab has a gap. A lower pose or path may exist, and only a few sorts of first reaction were searched.", "known_errors": "Such calculations failed our test of whether they predict a measured selectivity. A kinetic rule, which we fixed beforehand, turned their energies into a call of growth on one surface, on the other, or with no selectivity. It was right for 22 of 50 published cases (44%), where always saying “no selectivity” is right for 25. Of the 25 selective cases it got 6 and had 3 backwards, and it called 9 of the other 25 selective. Where all the functionals agreed it was right for 19 of 38. On 24 further cases it got 11, as does that same guess. This tests the slabs, the energies and that rule together, and says nothing of any one energy's accuracy. The simpler comparisons of rates that are given here weren't tested themselves, and neither they nor the methods' agreement should be read as a forecast of whether or where a film grows. Each surface is one small, ideal patch, which is taken to stay as it is. A rate is that of the most reactive site that was found, however scarce, so a face with few such sites can seem as reactive as one with many. Steps, grain boundaries, dirt, later reactions, the precursor's decomposition in the gas and the growth of nuclei are left out, so a ratio of first steps' rates isn't a film's selectivity. This method's transition states missed our check against measurements: r²SCAN+rVV10 put 18 of 19, mostly of small molecules on silicon and metals, lower against the gas than experiments do, and was off by 0.38 eV on average (76% of their mean size, or 3.7 decades in a rate at 250 °C), and rev-vdW-DF2 by 0.30 eV (59%). A second check judged r²SCAN+rVV10's mean errors by pass marks that we fixed beforehand. Its measurements are mostly of small molecules, and its desorptions mostly of weakly bound ones, near 200 K. The 55 free-energy barriers to desorption from metals were 22% off, mostly too high, which passes, but is no better than guessing one value for all (rev-vdW-DF2 was 30% off, mostly too low, and misses). Without Au and Ag r²SCAN+rVV10's error is 32%, which would miss. The 31 on bare oxides and graphite were 18% off, which passes (rev-vdW-DF2 was 29% off, and misses). The 20 prefactors of desorption were 1.5 decades off, mostly too high, which only just passes, but is no better than guessing one value for all. The 16 free-energy barriers to a first reaction on metals were 26% off, mostly too low, which misses (rev-vdW-DF2 was 26% off, mostly too low, and misses). The 14 free-energy barriers to a layer's decomposition on metals were 51% off, mostly too high, which misses, and is no better than guessing one value for all (rev-vdW-DF2 was 50% off, and misses). The worst was four times too high, in a perfect layer that left its fragments no free site, and 3 more layers gave no value. The 10 chances that a precursor reacts at a collision were 4.2 decades off, too high in 8, which misses, and is no better than guessing one value for all (rev-vdW-DF2 was 4.0 decades off, too high in 8, and misses). About half of those references are our estimates from the dose that saturates a face, whereas the calculation is for its best site. The 12 chances that H₂ or CH₄ reacts at a collision with a metal were 1.6 decades off, too high in 12, which passes (rev-vdW-DF2 was 1.0 decades off, too high in 10, and passes). The 43 full layers' densities were 27% off, which misses. On metals the outcome was right for 42 of 43 molecules that react on heating, and 18 of 27 that leave whole, which misses. Another 5 of its slowest cases hadn't ended. No rate was checked for a precursor of Mo, Ru or Hf, on a native oxide, or for any precursor on a layer. The fluorinated Al₂O₃ slab isn't in its lowest form. The values here count from the slab as it was prepared, unless they say otherwise.", "definitions": "Energies are electronic ones, in eV, with no zero-point term. A binding energy, a top and a reaction energy count from the surface and the molecule apart, and are negative where they lie lower. A reaction's top is its highest saddle, or what stands in for one, and its products may lie higher still. Its barrier is that top above the whole molecule's bound state, as it's given. No barrier was searched between that state and the gas or a path's start, so the desorption barrier is taken as the binding's size. A reaction's values are those of the site where its path was followed, and its product may lie lower at another. A table of the fastest reaction's rates takes each method's own fastest at each temperature. A star marks what is bound to the surface, and ·H a molecule or ligand that has taken up a hydrogen.", "rates": {"about": "Rates are by transition-state theory, from each named method's energies on r²SCAN+rVV10's structures, with a value for each temperature. The spread is the range of the methods' logarithms. rev-vdW-DF2 and optB88-vdW are close kin, so their agreement shows little. Gases are ideal, with their translation, rigid rotation, symmetry number and spin. Calculated vibrations are r²SCAN+rVV10's harmonic ones, of the whole molecule and of the surface's light atoms that it engages. A small imaginary one counts as real, and any under 50 cm⁻¹ is raised to that. Estimated vibrations come from a rule of ours, which turns a gas's rigid motions into soft vibrations and is fitted to calculated ones, so their prefactors are only typical ones. On 919 calculated states, most of them outside that fit, it misses the free energy's thermal part by 12% on average (about 13-fold in a rate at 280 °C), and by far more with bulky ligands, so it's shifted to match a like calculated state where there is one. Every site is taken to cover 0.2 nm², to match the calculated one, to ignore its neighbours and to trap each molecule that strikes it while it's empty. Desorption follows from that by detailed balance. “At once” marks a constant over kT/h, about 10¹³ s⁻¹, where this theory fails and no spread is given. A reaction's rate is how fast an unreacted site is converted for good, if that were its only reaction. A product can fall back until its by-product leaves, or until a further step uses it up, which is assumed to take a second. Only the time that a site spends unreacted is counted, so a rate can exceed that step's. An H atom that splits off an arriving molecule on a metal is assumed not to return. The rate includes the wait for a molecule, so it can't exceed the collisions, and methods that all reach that limit may still differ on the barrier. Tunnelling, other conformers and a weakly bound molecule's free gliding are left out, so the spread isn't the whole error. These are single steps on an ideal face, and not rates of growth.", "celsius": [150, 250, 350], "pressures_Pa": {"precursor": 10}}, "surfaces": {"Cu(111)": {"is": "bare Cu(111)", "work_function_eV": {"r²SCAN+rVV10": 4.94}}, "fluorinated Al₂O₃": {"is": "amorphous Al₂O₃ with 7.2 F per nm²", "note": "This is one patch of 1.1 nm² of one glass, whose sites differ from each other and from other patches'.", "slab's_band_edges_from_the_vacuum_eV": {"r²SCAN+rVV10": {"highest_filled": -8.39, "lowest_empty": -3.87}, "HSE06-D3(BJ)": {"highest_filled": -9.28, "lowest_empty": -3.72}}}}, "precursor_on_the_clean_surfaces": {"Cu(111)": {"cell": "1.48 nm², 108 atoms before the gas, 3×3 k-points and 540 eV", "whole_molecule": {"held_by": "4 bonds between its Hf and the face's Cu and 2 bonds between its O and the face's Cu", "shortest_distances_Å": {"its Hf to the face's Cu": 2.94, "its O to the face's Cu": 2.05}, "its_most_stretched_bond": "Hf–O, by 10%", "bader_charge_of_the_bound_molecule_e": -0.1, "binding_energy_eV": {"r²SCAN+rVV10": -1.62, "rev-vdW-DF2": -0.87, "optB88-vdW": -1.29, "spread": "0.75 eV (46%)"}, "vibrations": "calculated", "desorption": {"log10_prefactor_per_second_at_250_C": 22.0, "log10_rate_constant_per_second": {"r²SCAN+rVV10": [2.8, 6.5, 8.9], "rev-vdW-DF2": [11.7, "at once", "at once"], "optB88-vdW": [6.7, 9.7, 11.6], "spread": [8.9, null, null]}}}, "fastest_reaction_by_r²SCAN+rVV10_at_250_C": {"equation": "Hf(OtBu)₄ → Hf(OtBu)₃* + OtBu*", "doubts": ["Some of these results are doubtful; see the notes after them."], "sort": "scission of its Hf–OtBu bond", "lengths_at_its_top_Å": {"Hf–O, parting": 3.09}, "bader_charge_of_the_gas's_atoms_at_its_end_e": -0.12, "barrier_eV": {"r²SCAN+rVV10": 0.59, "rev-vdW-DF2": 0.52, "optB88-vdW": 0.53, "spread": "0.07 eV (12%)"}, "top_eV": {"r²SCAN+rVV10": -1.03, "rev-vdW-DF2": -0.35, "optB88-vdW": -0.76, "spread": "0.68 eV (66%)"}, "reaction_energy_eV": {"r²SCAN+rVV10": -1.97, "rev-vdW-DF2": -1.26, "optB88-vdW": -1.66, "spread": "0.71 eV (36%)"}, "vibrations": "calculated", "log10_prefactor_per_second_at_250_C": 13.8, "notes_on_the_results": {"doubts": ["By r²SCAN+rVV10 at 250 °C its product mostly falls back, so its rate rests on the assumed further step, and would be higher if that is quicker, as when its parts move apart on the metal or one of them desorbs.", "On its path the molecule comes near its periodic image, so the values include that contact.", "Its reaction energy is that of a lower form of the product, to which no way was calculated."]}}, "log10_rate_of_the_fastest_reaction_per_site_per_second": {"r²SCAN+rVV10": [4.1, 3.0, 0.1], "rev-vdW-DF2": [-1.0, -3.8, -5.7], "optB88-vdW": [3.6, 0.0, -2.5], "spread": [5.1, 6.8, 5.8]}, "other_reactions": [{"equation": "Hf(OtBu)₄ → C₁₆H₃₅HfO₄* + H*, by C–H scission", "doubts": ["Some of these results are doubtful; see the notes after them."], "r²SCAN+rVV10": {"top_eV": -0.35, "reaction_energy_eV": -1.03}, "notes_on_the_results": {"doubts": ["Its reaction energy is that of a lower form of the product, to which no way was calculated."]}}]}, "fluorinated Al₂O₃": {"cell": "2.22 nm², 206 atoms before the gas, 1×1 k-points and 570 eV", "doubts": ["Some of these results are doubtful; see the notes after them."], "whole_molecule": {"held_by": "2 bonds between its O and the face's Al and 2 bonds between its Hf and the face's F", "shortest_distances_Å": {"its O to the face's Al": 1.77, "its Hf to the face's F": 2.18}, "its_most_stretched_bond": "Hf–O, by 14%", "bader_charge_of_the_bound_molecule_e": 0.03, "binding_energy_eV": {"r²SCAN+rVV10": -2.8, "rev-vdW-DF2": -2.27, "optB88-vdW": -2.84, "HSE06-D3(BJ)": -2.75, "ωB97M-V": -2.97, "spread": "0.70 eV (25%)"}, "vibrations": "calculated", "desorption": {"log10_prefactor_per_second_at_250_C": 23.6, "log10_rate_constant_per_second": {"r²SCAN+rVV10": [-7.9, -1.9, 2.2], "rev-vdW-DF2": [-1.6, 3.2, 6.5], "optB88-vdW": [-8.3, -2.2, 2.0], "HSE06-D3(BJ)": [-7.3, -1.3, 2.7], "ωB97M-V": [-10.0, -3.5, 0.8], "spread": [8.4, 6.7, 5.7]}}}, "fastest_reaction_by_r²SCAN+rVV10_at_250_C": {"equation": "Hf(OtBu)₄ → Hf(OtBu)₃* + OtBu*", "doubts": ["Some of these results are doubtful; see the notes after them."], "sort": "scission of its Hf–OtBu bond", "lengths_at_its_top_Å": {"Hf–O, parting": 2.63, "Hf–O, forming": 2.13, "O–Al, forming": 1.75}, "bader_charge_of_the_gas's_atoms_at_its_end_e": -0.06, "barrier_eV": {"r²SCAN+rVV10": 0.25, "rev-vdW-DF2": 0.3, "optB88-vdW": 0.22, "HSE06-D3(BJ)": 0.25, "ωB97M-V": 0.23, "spread": "0.08 eV (32%)"}, "top_eV": {"r²SCAN+rVV10": -2.56, "rev-vdW-DF2": -1.98, "optB88-vdW": -2.62, "HSE06-D3(BJ)": -2.5, "ωB97M-V": -2.74, "spread": "0.76 eV (30%)"}, "reaction_energy_eV": {"r²SCAN+rVV10": -4.0, "rev-vdW-DF2": -3.42, "optB88-vdW": -4.07, "HSE06-D3(BJ)": -4.03, "ωB97M-V": -4.13, "spread": "0.71 eV (18%)"}, "vibrations": "calculated and estimated", "log10_prefactor_per_second_at_250_C": 14.7, "notes_on_the_results": {"doubts": ["Its top has no imaginary vibration among the atoms that were moved, so it's very flat, or needs more of the face to move.", "One of its bonds parts where no saddle was located, so its saddle is that of another stage."]}}, "log10_rate_of_the_fastest_reaction_per_site_per_second": {"r²SCAN+rVV10": [4.1, 4.0, 4.0], "rev-vdW-DF2": [4.1, 4.0, 4.0], "optB88-vdW": [4.1, 4.0, 4.0], "HSE06-D3(BJ)": [4.1, 4.0, 4.0], "ωB97M-V": [4.1, 4.0, 4.0], "spread": [0.0, 0.0, 0.0]}, "notes_on_the_results": {"doubts": ["The face has rearranged under the bound molecule, in that 1 of its Al–O and 2 of its Al–F bonds parted. The binding includes that, and no barrier to it was searched for."]}}}, "comparison": {"about": "These are calculated steps on ideal slabs, and no forecast of whether or where a film grows, even where the methods agree. A rule that we built on such steps called 22 of 50 published cases of selective deposition rightly (44%), where always saying “no selectivity” gets 25. What follows comes from the same states as the rates above. The precursor's uptake is how often an empty site gains it for at least a second. Where the bound molecule stays that long, every collision is assumed to count, less any that a calculated saddle before that state turns back. Otherwise it's the collisions times the chance of its likeliest reaction that leaves its central atom there. It has a range where a product can fall back or carry that atom off, or where the whole molecule, if it ignored its neighbours, would fill most sites but leaves within a second, as the further step that uses that state up takes a second or no time. Where r²SCAN+rVV10 has a by-product leave within that second, its calculated exit is the further step, and gives no range.", "log10_of_the_precursor's_uptake_on_Cu(111)_over_that_on_fluorinated Al₂O₃": {"r²SCAN+rVV10": [0.0, -1.0, "-3.9 to -0.2"], "rev-vdW-DF2": [-5.1, "-7.8 to -4.9", "-9.7 to -5.4"], "optB88-vdW": [-0.5, "-4.0 to -1.0", "-6.5 to -2.1"], "spread": [5.1, 6.8, 5.8]}, "at_250_C": "By r²SCAN+rVV10, on Cu(111) the precursor is taken up by reacting (Hf(OtBu)₄ → Hf(OtBu)₃* + OtBu*), at about 10^3 s⁻¹. On fluorinated Al₂O₃ the precursor binds by 2.8 eV and stays, and is assumed to be taken up at every collision, which is an upper limit, as any barrier on its way in is left out. On fluorinated Al₂O₃ the face has to rearrange to reach its bound state. Its calculated uptake is at least tenfold faster on fluorinated Al₂O₃ by all 3 methods. It's over 1 s⁻¹ on both by r²SCAN+rVV10 and optB88-vdW."}, "run_times": {"about": "Measured hours of all the calculations that this pair draws on, most of which other records share. A card is a GPU.", "programs": ["dft", "dft", "PET-MAD-S 1.6.0", "dft-python", "simple-dftd3 1.7"], "r²SCAN+rVV10": {"core_hours": 2657.78}, "rev-vdW-DF2": {"core_hours": 104.81}, "optB88-vdW": {"core_hours": 140.06}, "HSE06-D3(BJ)": {"core_hours": 35.03}, "ωB97M-V": {"core_hours": 233.35}, "searches, and other runs": {"core_hours": 482.57, "card_hours": 0.15}}}